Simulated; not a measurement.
{"formula": "CaTiF5", "space_group": "C2/c", "property": "surface energy and band edges", "of": {"face": "(1 1 -2)", "termination": "F, with F at 0.09 Å and F at 0.59 Å beneath it as cut"}, "method": {"name": "r²SCAN+U (U = 1.4 eV on Ti) on a slab, with HSE06 for the band edges that are marked so", "program": "dft", "known_error": "Magnets with a gap are untested, and on ten faces of other crystals ionisation energies were on average 0.8 eV too low in r²SCAN and 0.4 eV off in HSE06, and up to 1.7 and 1.1 too low. No slab in those tests had a U."}, "notes": ["The slab was started in the crystal's magnetic order, and no other was tried at the face.", "The band edges are the crystal's own, and leave out the face's states in the gap.", "The moments are sizes, for each element's outermost atoms, however deep those lie. Each is within a sphere whose radius is about 0.4 of its atom's shortest bond, so a change in that bond at the face changes the value by that alone.", "The cut breaks 6.3 Ca–F (2.29 to 2.44 Å) and 3.2 Ti–F (2.02 Å) bonds per nm², for the two new faces together.", "The slab is bare and stoichiometric. A learned potential (PET-OMat) chose its cut and starting positions, from which r²SCAN+U relaxed it, with its middle held. A reconstruction may have been missed.", "The remaining notes are on the crystal's structure and ground state.", "In our tests on five chlorides and bromides, the gap in r²SCAN with a U was up to 1.5 eV too narrow. We have tested no fluoride, whose gap may be several eV too narrow.", "r²SCAN+U can choose the wrong magnetic order, or give one to a crystal that really has none.", "A U can give moments to a compound with one d electron that really has none, as it does the metal SrVO₃, and VO₂, whose ions really pair."], "caution": "Some of these results are doubtful; see the notes after them.", "values": {"surface_energy_J_per_m2": 0.51, "ionisation_energy_eV": 5.42, "electron_affinity_eV": 3.35, "ionisation_energy_hse06_eV": 6.1, "electron_affinity_hse06_eV": 2.77, "gap_at_face_eV": 1.2, "filled_surface_states_above_valence_top_eV": 0.88, "tensile_surface_stress_averaged_over_directions_N_per_m": 0.8, "outer_atoms_move_out_from_slab_middle_A": {"F": -0.03}, "moment_within_spheres_of_topmost_atoms_μB": {"Ti": 0.7}, "their_moment_within_spheres_in_the_crystal_μB": {"Ti": 0.7}}, "structure": {"cell": {"a": 9.088, "b": 6.613, "c": 7.679, "beta": 114.88}, "sites": [["Ca", "4e", 0, 0.4579, 0.25], ["Ti", "4a", 0, 0, 0], ["F", "4e", 0, 0.0966, 0.25], ["F", "8f", 0.0115, 0.3013, 0.9688], ["F", "8f", 0.2295, 0.021, 0.6191]], "relaxed_in": "r²SCAN+U (U = 1.4 eV on Ti)", "starting_structure": "a measured one from the Crystallography Open Database", "slab": {"atoms": 84, "thickness_A": 19.9, "surface_cell": {"a": 5.62, "b": 11.25, "gamma": 94.3}}}, "ground_state": {"method": "r²SCAN+U", "program": "dft", "energy_above_hull_meV_per_atom": 0, "magnetic_order": "ferromagnetic", "kind_of_order_is_decided_in_this_method": false}, "notes_on_the_results": {"notes": ["In HSE06 the crystal and the slab may have their open shells in different states, so its band edges are less sure.", "In the slab's middle, the orbitals that have a U started from the crystal's own filling. Near its faces they went on from a thinner slab's, which had started from that too. The free atoms were slightly shaken. Some or all of the outer Ti ions ended in another filling than the crystal's. The outer ions' other fillings weren't searched, and one may lie lower.", "The remaining notes are on the crystal's structure and ground state.", "The magnetic order is undecided, since the lowest states are too close to rank with confidence."]}, "run_times": {"this_property": ["The learned potential PET-OMat, first guess at the structure, which DFT may not use (14 atoms): 8 s on 4 vCPUs (AMD EPYC).", "The learned potential PET-OMat, screening and relaxations of candidate slabs, 4 runs: from 1.9 min (at most 96 atoms, 1 face) to 8.6 min (at most 96 atoms, 15 faces) on 16 vCPUs (AMD EPYC), summing to 17 min.", "r²SCAN+U relaxation in a fixed cell, 9 runs (spin-polarised): from 13 s (14 atoms, 60 k-points, 5 steps) to 7.8 min (56 atoms, 6 k-points, cell with vacuum, 21 steps) on 16 vCPUs, summing to 30 min.", "r²SCAN+U single point, 3 runs (14 atoms, spin-polarised): from 19 s (4×4×4 k-mesh) to 26 s (64 k-points) on 4 vCPUs (Intel Xeon), summing to 67 s.", "r²SCAN+U single point, 14 runs (spin-polarised): from 26 s (28 atoms, 6 k-points, cell with vacuum) to 18 min (42 atoms, 100 k-points, cell with vacuum) on 16 vCPUs, summing to 35 min.", "r²SCAN+U single point with band energies, 3 runs (spin-polarised, cell with vacuum): from 2.7 min (84 atoms, 8 k-points, bands at 22 k-points) to 6.9 min (84 atoms, 12 k-points, bands at 17 k-points) on 16 vCPUs, summing to 14 min.", "r²SCAN+U single point with band energies (14 atoms, 45 k-points, bands at 1 k-point, spin-polarised): 15 s on 4 vCPUs (Intel Xeon).", "HSE06 single point with band energies (14 atoms, 45 k-points, bands at 1 k-point, spin-polarised): 35 s on 16 vCPUs (Intel Xeon).", "HSE06 single point, 3 runs (spin-polarised, cell with vacuum): from 9.2 min (28 atoms, 6 k-points) to 71 min (56 atoms, 6 k-points) on 16 vCPUs (AMD EPYC), summing to 2.0 h.", "Together these used 58 vCPU-hours.", "These runs were for 4 cuts of its faces together."]}}